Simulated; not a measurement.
{"formula": "V3As2", "space_group": "P4/m", "property": "plasma frequency and Fermi velocity", "method": {"name": "r²SCAN", "program": "The DFT code and BoltzTraP2 26.3.1", "known_error": "In our tests on 28 metals, its plasma frequencies missed the measured ones by 13% in the median and were mostly too high, most of all in the magnets Fe and FeSn, at 1.7 and 2.6 times the measured."}, "notes": ["BoltzTraP2 interpolated the bands from 257 irreducible k-points. The sums over the Fermi surface are at 300 K, without spin–orbit coupling. The plasma frequency is Drude's, unscreened. All electrons are taken to have one mean free path λ, which isn't calculated. Correlations that make electrons heavier are left out.", "These are the figures of the magnetic order that is given, and can change much with that order.", "The remaining notes are on the crystal's structure and ground state.", "r²SCAN can give a metal moments that are too large, or that the real one lacks, and can choose the wrong order.", "r²SCAN's large moments on V made several metals' volumes over 5% too large in our tests."], "structure": {"cell": {"a": 9.531, "c": 3.319}, "sites": [["V", "1a", 0, 0, 0], ["V", "1d", 0.5, 0.5, 0.5], ["V", "2e", 0, 0.5, 0], ["V", "4j", 0.3146, 0.3736, 0], ["V", "4k", 0.1022, 0.7893, 0.5], ["As", "4j", 0.0875, 0.2546, 0], ["As", "4k", 0.217, 0.548, 0.5]], "relaxed_in": "r²SCAN", "starting_structure": "a measured one from the Crystallography Open Database"}, "values": {"plasma_frequency_eV": 1.58, "rms_fermi_velocity_1e5_m_per_s": 1.8, "resistivity_times_mean_free_path_1e-16_ohm_m2": 39.3, "lowest_plasma_frequency_eV": 1.4, "highest_plasma_frequency_eV": 1.88, "resistivity_times_mean_free_path_along_best_axis_1e-16_ohm_m2": 29.4, "resistivity_times_mean_free_path_along_worst_axis_1e-16_ohm_m2": 47.4, "spin_polarisation_of_current_percent": 13}, "ground_state": {"method": "r²SCAN", "program": "dft", "energy_above_hull_meV_per_atom": 1, "magnetic_order": "ferrimagnetic"}, "notes_on_the_results": {"notes": ["The plasma frequency is 1.40 eV in the ab plane and 1.88 along c, with a root mean square of 1.58.", "The resistivity times λ is 47.4 × 10⁻¹⁶ Ω m² in the ab plane and 29.4 along c, with a harmonic mean of 39.3.", "The mean plasma frequency is 1.19 eV for the majority spin and 1.04 eV for the minority spin, which add in squares. In these sums the two spins have 0.28 and 0.16 states per eV and atom, with root-mean-square velocities of 1.70 and 1.94 × 10⁵ m/s. With one relaxation time, the current's spin polarisation is 13%, in favour of the majority spin."]}, "run_times": {"this_property": ["r²SCAN single point with band energies, 5 runs (20 atoms, 288 k-points, spin-polarised): from 43 s (bands at 44 k-points) to 96 s (bands at 320 k-points) on 16 vCPUs (AMD EPYC), summing to 6.1 min.", "BoltzTraP2, band interpolation and Boltzmann transport, 3 runs (20 atoms, 24 bands): from 4 s (44 irreducible k-points) to 4 s (257 irreducible k-points) on 4 vCPUs (Intel Xeon), summing to 12 s.", "Together these used 99 vCPU-minutes."]}}